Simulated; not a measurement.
{"series": "addition to dangling bonds, as the site's atoms change (reaction: GeH₂(g) → GeH₂*; crystal: Si; face: (001)-2×1; cover of the other sites: none; site: neighbouring atoms of two dimers in one row)", "what_changes": "the site's atoms", "about": "These values are gathered from the members' own records, and the series may have further members that aren't given here. A pair of members is compared in the methods that have both. The methods disagree on it if two put it in opposite orders, each by more than any stated margin, and it's otherwise too close to tell if one is within that margin. Signs are counted likewise. A percentage is null where the mean size is within the margin. Agreement between methods doesn't show that they're right.", "quantities": [{"quantity": "the reaction energy, in eV", "methods_and_checks": ["Plane-wave PAW DFT on slabs in the DFT code, with no zero-point terms. A learned potential proposed the structures, r²SCAN+rVV10 converged them, and any other method is a single point on those. This sort of step missed our check against measurements. Against the measured activation energy of acetylene's sticking on Si(001), with zero-point terms added and the lowest of our mechanisms, r²SCAN+rVV10 was 0.50 eV too low (311% of its size). On the same structures the error was 0.48 eV (302%) in HSE06-D3(BJ), 0.41 eV (255%) in rev-vdW-DF2, 0.01 eV (6%) in RPBE. An apparent activation energy of sticking is only a rough measure of the saddle's energy from the gas. RPBE has no dispersion term, so can put a state that dispersion binds, as it does a large adsorbed molecule, far too high. The methods' agreement is therefore also counted without it."], "members": [{"member": "at neighbouring atoms of two dimers in one row (bare Ge and bare Ge)", "note": "Its own record lists a doubt.", "r²SCAN+rVV10": -2.72, "HSE06-D3(BJ)": -2.65, "rev-vdW-DF2": -2.09, "RPBE": -1.66}, {"member": "at neighbouring atoms of two dimers in one row (bare Si and bare Si)", "note": "Its own record lists a doubt.", "r²SCAN+rVV10": -3.12, "HSE06-D3(BJ)": -3.03, "rev-vdW-DF2": -2.52, "RPBE": -2.13}], "agreement": {"margin": 0.03, "all methods but RPBE": {"on_each_member's_sign": {"agree": 2, "disagree": 0}, "on_each_pair's_order": {"agree": 1, "disagree": 0}}, "all methods": {"on_each_member's_sign": {"agree": 2, "disagree": 0}, "on_each_pair's_order": {"agree": 1, "disagree": 0}}, "HSE06-D3(BJ) against r²SCAN+rVV10": {"on_each_member's_sign": {"agree": 2, "disagree": 0}, "on_each_pair's_order": {"agree": 1, "disagree": 0}, "mean_difference": 0.08, "mean_absolute_difference_as_percent_of_the_mean_size": 2.7, "mean_absolute_difference_in_changes_between_members_as_percent_of_their_mean_size": 5.0}, "rev-vdW-DF2 against r²SCAN+rVV10": {"on_each_member's_sign": {"agree": 2, "disagree": 0}, "on_each_pair's_order": {"agree": 1, "disagree": 0}, "mean_difference": 0.615, "mean_absolute_difference_as_percent_of_the_mean_size": 21.1, "mean_absolute_difference_in_changes_between_members_as_percent_of_their_mean_size": 7.5}, "RPBE against r²SCAN+rVV10": {"on_each_member's_sign": {"agree": 2, "disagree": 0}, "on_each_pair's_order": {"agree": 1, "disagree": 0}, "mean_difference": 1.03, "mean_absolute_difference_as_percent_of_the_mean_size": 35.1, "mean_absolute_difference_in_changes_between_members_as_percent_of_their_mean_size": 17.5}}}]}